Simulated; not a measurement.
{"series": "Loss of Cl from MMe3Cl as a radical, in the gas", "what_changes": "the central atom, M", "about": "These values are gathered from the members' own records, and the series may have further members that aren't given here. A pair of members is compared in the methods that have both. The methods disagree on it if two put it in opposite orders, each by more than any stated margin, and it's otherwise too close to tell if one is within that margin. Signs are counted likewise. A percentage is null where the mean size is within the margin. Agreement between methods doesn't show that they're right.", "quantities": [{"quantity": "the reaction's enthalpy at 298 K, in kJ/mol", "methods_and_checks": ["Single points, in Gaussian bases, on PBE0-D3(BJ) structures, with shared vibrational and spin–orbit terms. CCSD(T) is in a triple-zeta basis, with MP2's correction to quadruple zeta. A member may never have been made. The check that follows covers only the members that are marked as within it. On 36 measured main-group bond enthalpies (nearly all to H, halogens or alkyls, and none of them to Ga or In), ωB97M-V is off by a mean of 10 kJ/mol (3.1%), and passes the marks that were set beforehand."], "members": [{"member": "SiMe3Cl", "note": "It's within the check.", "ωB97M-V": 501.9, "PBE0-D3(BJ)": 481.5, "r²SCAN-D4": 481.4, "ωB97M(2)": 495.1, "CCSD(T)": 486.7}, {"member": "GeMe3Cl", "note": "It's within the check.", "ωB97M-V": 437.9, "PBE0-D3(BJ)": 433.1, "r²SCAN-D4": 432.1, "ωB97M(2)": 439.9, "CCSD(T)": 433.8}, {"member": "SnMe3Cl", "note": "It's within the check.", "ωB97M-V": 417.6, "PBE0-D3(BJ)": 412.3, "r²SCAN-D4": 411.3, "ωB97M(2)": 417.3, "CCSD(T)": 411.5}], "agreement": {"margin": 4.0, "all methods": {"on_each_member's_sign": {"agree": 3, "disagree": 0}, "on_each_pair's_order": {"agree": 3, "disagree": 0}}, "PBE0-D3(BJ) against ωB97M-V": {"on_each_member's_sign": {"agree": 3, "disagree": 0}, "on_each_pair's_order": {"agree": 3, "disagree": 0}, "mean_difference": -10.2, "mean_absolute_difference_as_percent_of_the_mean_size": 2.2, "mean_absolute_difference_in_changes_between_members_as_percent_of_their_mean_size": 18.5}, "r²SCAN-D4 against ωB97M-V": {"on_each_member's_sign": {"agree": 3, "disagree": 0}, "on_each_pair's_order": {"agree": 3, "disagree": 0}, "mean_difference": -10.9, "mean_absolute_difference_as_percent_of_the_mean_size": 2.4, "mean_absolute_difference_in_changes_between_members_as_percent_of_their_mean_size": 17.4}, "ωB97M(2) against ωB97M-V": {"on_each_member's_sign": {"agree": 3, "disagree": 0}, "on_each_pair's_order": {"agree": 3, "disagree": 0}, "mean_difference": -1.7, "mean_absolute_difference_as_percent_of_the_mean_size": 0.7, "mean_absolute_difference_in_changes_between_members_as_percent_of_their_mean_size": 10.4}, "CCSD(T) against ωB97M-V": {"on_each_member's_sign": {"agree": 3, "disagree": 0}, "on_each_pair's_order": {"agree": 3, "disagree": 0}, "mean_difference": -8.47, "mean_absolute_difference_as_percent_of_the_mean_size": 1.9, "mean_absolute_difference_in_changes_between_members_as_percent_of_their_mean_size": 13.2}}}, {"quantity": "the length of the bond that breaks, in Å", "methods_and_checks": ["Relaxed in PBE0-D3(BJ), in the DFT code. On 33 measured gas-phase bond lengths, PBE0-D3(BJ) is off by a mean of 0.009 Å (0.5%), and passes the marks that were set beforehand."], "members": [{"member": "SiMe3Cl", "PBE0-D3(BJ)": 2.082}, {"member": "GeMe3Cl", "PBE0-D3(BJ)": 2.183}, {"member": "SnMe3Cl", "PBE0-D3(BJ)": 2.362}]}]}